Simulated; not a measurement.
{"formula": "PdPtAl2", "space_group": "Fm-3m", "property": "relaxed structure and formation energy", "method": {"name": "r²SCAN", "program": "our DFT code", "known_error": "On alloys and other crystals with few anions or none in our tests, it missed measured formation enthalpies by 0.05 eV per atom and volumes by 1.5% on average. Its competing phases and elements may have used any of our builds. Put on one zero, their energies agreed within 0.13 meV per atom in nine of ten, but about one magnetic run in fifty ended in another state."}, "notes": ["A learned potential took the relaxation's first steps, and DFT finished it. No distortion of lower symmetry was looked for, except any that an order of spins or orbitals brings, so the crystal may be unstable against one.", "The values with spin–orbit coupling rest on a further run, with no atom moved. All the others leave it out. In our tests on six compounds, our DFT code and VASP differed by 0.01 eV per atom on average in the coupling's effect on the formation energy.", "The hull is built from a list of measured and predicted phases of these elements, in the same method. Most of those were relaxed by a learned potential and then loosely by DFT, which in a few left the potential's cell as it was.", "In our tests the cohesive energies of 22 transition metals missed by 0.4 eV per atom on average, and a compound carries its elements' errors in proportion.", "The states at the Fermi level are averaged over about 0.1 eV.", "The formation energy is relative to fcc Pd (ferromagnetic in r²SCAN, unlike the real metal; the moments lower that metal by about 10 meV per Pd atom), fcc Pt and fcc Al."], "structure": {"cell": {"a": 6.115}, "sites": [["Pd", "4a", 0, 0, 0], ["Pt", "4b", 0.5, 0.5, 0.5], ["Al", "8c", 0.25, 0.25, 0.25]], "relaxed_in": "r²SCAN", "before_relaxation": {"source": "a calculated one from the Alexandria database", "space_group": "Fm-3m", "cell": {"a": 6.159}, "sites": [["Pd", "4a", 0, 0, 0], ["Pt", "4b", 0.5, 0.5, 0.5], ["Al", "8c", 0.25, 0.25, 0.25]]}}, "values": {"formation_energy_eV_per_atom": -0.974, "energy_above_hull_meV_per_atom": 59, "cohesive_energy_eV_per_atom": 5.22, "band_gap_eV": 0.0, "states_at_fermi_level_per_eV_per_atom": 0.3, "unenhanced_sommerfeld_coefficient_mJ_per_K2_per_mol_of_atoms": 0.71, "density_g_per_cm3": 10.33, "volume_Å3_per_atom": 14.29, "magnetic_order": "none", "formation_energy_with_spin_orbit_eV_per_atom": -0.958, "band_gap_with_spin_orbit_eV": 0.0, "states_at_fermi_level_with_spin_orbit_per_eV_per_atom": 0.31, "dimensions_of_bonding": 3, "is_polar": false, "nearest_neighbours_Å": {"Pd–Al": 2.65, "Pt–Al": 2.65}, "neighbours": {"Pd": "8 Al at 2.65 Å and 6 Pt at 3.06 Å", "Pt": "8 Al at 2.65 Å and 6 Pd at 3.06 Å", "Al": "4 Pt at 2.65 Å, 4 Pd at 2.65 Å and 6 Al at 3.06 Å"}, "lowest_mixture_of_other_formulas": [{"formula": "Pd3PtAl4", "space_group": "R3", "share_of_atoms": 0.5, "formation_energy_eV_per_atom": -0.984, "structure_is_from": "OQMD"}, {"formula": "PdPt3Al4", "space_group": "R3", "share_of_atoms": 0.5, "formation_energy_eV_per_atom": -1.076, "structure_is_from": "OQMD"}], "energy_above_that_mixture_meV_per_atom": 56}, "notes_on_the_results": {"notes": ["The crystal lies 59 meV per atom above another structure of this formula, one from OQMD in space group P2_1. That structure has a formation energy of −1.034 eV per atom and 14.4 Å³ per atom, and is listed with 8 atoms in its primitive cell. On its own mesh of k-points, that structure's gap is zero in r²SCAN.", "No lower state came from starting with parallel spins."]}, "run_times": {"relaxation_and_ground_state": ["The learned potential PET-MAD, first guess at the structure, which DFT may not use (4 atoms): 11 s on 4 vCPUs (AMD EPYC).", "Our DFT code, r²SCAN single point, 4 runs (4 atoms): from 3 s (8×8×8 k-mesh, spin-polarised, light settings) to 4 s (8×8×8 k-mesh, light settings) on 4 vCPUs, summing to 14 s.", "Our DFT code, r²SCAN relaxation, 2 runs (4 atoms, 5 steps): 4 s (9×9×9 k-mesh) and 7 s (15×15×15 k-mesh) on 4 vCPUs (AMD EPYC).", "Our DFT code, r²SCAN single point with band energies (4 atoms, 9×9×9 k-mesh, bands at 132 k-points): 4 s on 4 vCPUs (AMD EPYC).", "Our DFT code, r²SCAN single point with density of states (4 atoms, 13×13×13 k-mesh): 10 s on 4 vCPUs (Intel Xeon).", "Our DFT code, r²SCAN+SOC single point with density of states (4 atoms, 13×13×13 k-mesh): 5 s on 16 vCPUs (AMD EPYC).", "Together these used 4.7 vCPU-minutes."]}}